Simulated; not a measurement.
{"formula": "HgSbF6", "space_group": "P4_2/mcm", "property": "Mössbauer parameters", "of": {"nucleus": "121Sb"}, "method": {"name": "r²SCAN", "program": "dft", "known_error": "In our tests its isomer shifts missed 16 measured ones by 0.5 mm/s on average, and its quadrupole couplings missed 83 measured ones of various elements, three of them Sb's, by 10% in the median."}, "notes": ["The parameters are for atoms at rest. Velocities are for the γ ray of 37.13 keV. The coupling is eQVzz, for the ground level's tabulated quadrupole moment Q of −543 mb (Stone, IAEA, INDC(NDS)-0833, 2021).", "The hyperfine field rests on the calculated magnetic order, leaves out its orbital and dipolar parts, and isn't given as a value. At Sb in Pd₂MnSb it was 15% too large (Phys. Rev. C 13, OSTI 7362589).", "The isomer shift is against InSb, from the density at the nucleus by a straight line that is fitted to the measured shifts of 16 sites. In our tests that line put InSb itself at +0.47 mm/s, and not at zero. How well it ranks similar crystals hasn't been tested.", "Spin–orbit coupling is left out, which can move the gradients at and beside Hg and Sb. In our tests it moved some heavy elements' by next to nothing, and Bi's in Bi₂Se₃ by over half.", "The gradients are those of the magnetic state, whose order, uneven filling of the orbitals or slight distortion can give a site a gradient or an asymmetry that the structure's symmetry forbids.", "The remaining notes are on the crystal's structure and ground state.", "r²SCAN can choose the wrong magnetic order, or give one to a crystal that really has none."], "caution": "The crystal's structure or ground state is in some doubt; see the notes after the results.", "values": {"sites": {"Sb": {"isomer_shift_mm_per_s": 9.3, "quadrupole_coupling_mm_per_s": -0.55, "Vzz_1e21_V_per_m2": 1.26, "asymmetry": 0.15, "Vzz_axis": "along c", "contact_hyperfine_field_T": null}}}, "structure": {"cell": {"a": 5.178, "c": 9.677}, "sites": [["Hg", "2b", 0, 0, 0.25], ["Sb", "2c", 0.5, 0.5, 0], ["F", "4i", 0.2396, 0.2396, 0], ["F", "8o", 0.3156, 0.3156, 0.3619]], "relaxed_in": "r²SCAN", "starting_structure": "a calculated one, made by putting other elements into a structure from the Materials Project or the Crystallography Open Database and relaxing it with the learned potential PET-OMat"}, "ground_state": {"method": "r²SCAN", "program": "dft", "energy_above_hull_meV_per_atom": 87, "magnetic_order": "antiferromagnetic"}, "notes_on_the_results": {"notes": ["At Sb the calculation gives a contact hyperfine field of zero.", "By Löwdin's projections, Sb's valence shell holds 0.90 s and 1.45 p electrons, of which the p orbital along the axis of Vzz holds 0.48 electrons, and the two across it 0.48 each on average. These counts move charge from anions to cations, so they compare only between sites with like neighbours, and to about 0.03 electron. In our tests an imbalance of under 0.2 electron followed the gradient poorly. In a few test crystals an s electron was worth about −19 mm/s of shift, and a p electron +1.", "The remaining notes are on the crystal's structure and ground state.", "In its magnetic order, a distortion strains the crystal by up to 0.3%, which is averaged out in the structure that is given.", "In r²SCAN, a gap as narrow as this crystal's is often half the real one, or less."]}, "run_times": {"this_property": ["r²SCAN single point with electric field gradients (32 atoms, 72 k-points, spin-polarised): 37 s on 16 vCPUs (Intel Xeon).", "r²SCAN single point (32 atoms, 72 k-points, spin-polarised): 47 s on 16 vCPUs (Intel Xeon).", "Together these used 22 vCPU-minutes."]}}